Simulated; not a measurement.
{"formula": "C13H14CuN4O2S", "space_group": "P-1", "property": "orbital make-up of the electronic states", "method": {"name": "r²SCAN+rVV10, with Löwdin's projections of the states", "program": "our DFT code", "known_error": "In our tests on 61 crystals, our DFT code and VASP agreed within 0.05 eV on a centre and 1 point on a share nine times in ten, but another choice of orbitals often changes a share by 10 to 60% of itself, and typically moves a centre by 0.1 eV, or by 0.3 for an early metal's d and 0.7 for a metal's p."}, "notes": ["Our DFT code projects the states on free atoms' orbitals, made orthogonal by Löwdin's method, and our own script averages over energy, so counts and shares are approximate.", "A shell's centre is the mean energy of the middle 80% of its filled states, over all its element's atoms, and its marks are the means around their 10% and 90% points. Its count includes its share of the bonds, so a formally empty shell has one too.", "What a shell has below the lowest energy that is counted, as in the 2s bands of N, O and F, is left out, so its count can be short.", "Energies are from the valence-band top, and states are counted down to −12 eV. A shell may have gaps between its marks, so its centre is a mean and needn't be a level. Weight in a distant band can pull a mark far out, and the centre too.", "The shares of the highest filled and the lowest empty state are means over any states that are degenerate with them. Those within 0.3 eV can differ, since a flatter band nearby can outweigh that state.", "The rest of the states lies in shells that aren't named, such as most elements' outer s, or in no orbital, as between the atoms. Most metals' empty p shells aren't projected on, so their neighbours' counts and shares take in part of that weight.", "The remaining notes are on the crystal's structure and ground state.", "r²SCAN binds monovalent Cu in oxides too weakly against divalent Cu and the metal, by about 0.1 eV for each Cu atom in our test against measurement. So it makes Cu₂O unstable against CuO and Cu, though the real one is stable.", "Without a U, the gap in r²SCAN+rVV10 of a compound with moments on an open d shell can be several times too narrow.", "r²SCAN+rVV10 can choose the wrong magnetic order, or give one to a crystal that really has none."], "caution": "The crystal's structure or ground state is in some doubt; see the notes after the results.", "values": {"filled_shells": {"Cu 3d": {"electrons_per_atom": 9.3, "centre_eV": -2.77, "lower_mark_eV": -4.7, "upper_mark_eV": -1.5}, "C 2p": {"electrons_per_atom": 2.6, "centre_eV": -5.56, "lower_mark_eV": -9.1, "upper_mark_eV": -1.9}, "O 2p": {"electrons_per_atom": 4.7, "centre_eV": -4.21, "lower_mark_eV": -7.9, "upper_mark_eV": -1.4}, "N 2p": {"electrons_per_atom": 3.4, "centre_eV": -5.38, "lower_mark_eV": -9.6, "upper_mark_eV": -1.0}, "H 1s": {"electrons_per_atom": 0.6, "centre_eV": -6.05, "lower_mark_eV": -9.4, "upper_mark_eV": -3.1}, "S 3p": {"electrons_per_atom": 4.5, "centre_eV": -2.4, "lower_mark_eV": -6.0, "upper_mark_eV": -0.6}}, "shares_within_0.3_eV_of_the_valence_band_top_percent": {"C 2p": 34, "N 2p": 23, "O 2p": 13, "Cu 3d": 12, "S 3p": 12, "H 1s": 1, "the rest": 5}, "shares_within_0.3_eV_of_the_conduction_band_bottom_percent": {"Cu 3d": 37, "N 2p": 23, "C 2p": 15, "S 3p": 8, "O 2p": 5, "H 1s": 1, "the rest": 10}, "shares_of_the_highest_filled_state_percent": {"C 2p": 40, "N 2p": 24, "S 3p": 17, "O 2p": 12, "Cu 3d": 5, "the rest": 1}, "shares_of_the_lowest_empty_state_percent": {"Cu 3d": 48, "N 2p": 20, "S 3p": 10, "O 2p": 6, "C 2p": 5, "H 1s": 2, "the rest": 10}}, "structure": {"cell": {"a": 7.841, "b": 9.367, "c": 9.897, "alpha": 92.58, "beta": 90.09, "gamma": 111.46}, "sites": [["Cu", "2i", 0.1269, 0.4648, 0.301], ["C", "2i", 0.0103, 0.6252, 0.1173], ["C", "2i", 0.0313, 0.2053, 0.0444], ["C", "2i", 0.0611, 0.9494, 0.3208], ["C", "2i", 0.0711, 0.2523, 0.5194], ["C", "2i", 0.11, 0.3209, 0.952], ["C", "2i", 0.1567, 0.8507, 0.9399], ["C", "2i", 0.2045, 0.6799, 0.1011], ["C", "2i", 0.2244, 0.5399, 0.7546], ["C", "2i", 0.251, 0.6462, 0.6472], ["C", "2i", 0.2752, 0.7954, 0.0103], ["C", "2i", 0.2967, 0.3863, 0.9169], ["C", "2i", 0.3545, 0.494, 0.8197], ["C", "2i", 0.4757, 0.0499, 0.6743], ["O", "2i", 0.2982, 0.619, 0.1754], ["O", "2i", 0.4004, 0.152, 0.7384], ["N", "2i", 0.05, 0.4787, 0.7893], ["N", "2i", 0.0911, 0.1629, 0.6136], ["N", "2i", 0.0982, 0.7518, 0.5068], ["N", "2i", 0.1016, 0.6634, 0.6076], ["H", "2i", 0.0104, 1.0315, 0.2777], ["H", "2i", 0.1177, 0.1578, 0.0977], ["H", "2i", 0.1176, 0.897, 0.2405], ["H", "2i", 0.1701, 0.0098, 0.3943], ["H", "2i", 0.2206, 0.1745, 0.6455], ["H", "2i", 0.2178, 0.9431, 0.8721], ["H", "2i", 0.3825, 0.7034, 0.6012], ["H", "2i", 0.3715, 0.9714, 0.6051], ["H", "2i", 0.3964, 0.3493, 0.9656], ["H", "2i", 0.422, 0.8445, 0.9948], ["H", "2i", 0.4022, 0.8876, 0.3824], ["H", "2i", 0.4973, 0.5408, 0.7919], ["H", "2i", 0.4868, 0.0175, 0.2511], ["H", "2i", 0.4957, 0.7559, 0.2282], ["S", "2i", 0.2719, 0.3667, 0.439]], "relaxed_in": "r²SCAN+rVV10", "starting_structure": "a measured one from the Crystallography Open Database"}, "ground_state": {"method": "r²SCAN+rVV10", "program": "our DFT code", "energy_above_hull_meV_per_atom": 237, "magnetic_order": "antiferromagnetic", "kind_of_order_is_decided_in_this_method": false}, "notes_on_the_results": {"notes": ["The remaining notes are on the crystal's structure and ground state.", "The magnetic order is undecided, since the lowest states are too close to rank with confidence.", "The gap depends on the order: in r²SCAN+rVV10 and on the same k-points, another state, with a net moment of 1.0 μB per formula unit, has a gap that is 0.07 eV narrower."]}, "run_times": {"this_property": ["Our DFT code, r²SCAN+rVV10 single point with density of states (70 atoms, 36 k-points, 336-point k-mesh for the density of states, spin-polarised): 15 min on 16 vCPUs (AMD EPYC)."]}}